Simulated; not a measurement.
{"formula": "MgInGaSe4", "space_group": "I-4", "property": "band gap", "method": {"name": "HSE06, without phonons or spin–orbit coupling, but for the values that name the coupling", "program": "dft", "known_error": "In our tests on 150 semiconductors to which it gave 1 to 4 eV, HSE06 missed the measured gap by 0.3 eV on average, and was up to about 1 eV too narrow in ionic ones."}, "notes": ["The change that spin–orbit coupling makes to the gap is from HSE06 made self-consistent with it.", "In our tests on 16 gaps under 4 eV, HSE06 with the coupling was 0.2 eV narrower than measured on average, and it can be 1 eV narrower in an ionic crystal."], "structure": {"cell": {"a": 5.708, "c": 11.333}, "sites": [["Mg", "2a", 0, 0, 0], ["In", "2c", 0, 0.5, 0.25], ["Ga", "2b", 0, 0, 0.5], ["Se", "8g", 0.2142, 0.2604, 0.629]], "relaxed_in": "r²SCAN+rVV10", "starting_structure": "a calculated one, made by putting other elements into a structure from the Materials Project or the Crystallography Open Database and relaxing it with the learned potential PET-OMat"}, "values": {"band_gap_eV": 2.52, "gap_type": "direct", "valence_top_at": "Γ", "conduction_bottom_at": "Γ", "least_direct_gap_eV": 2.52, "band_gap_with_spin_orbit_eV": 2.38, "least_direct_gap_with_spin_orbit_eV": 2.38}, "ground_state": {"method": "r²SCAN+rVV10", "program": "dft", "energy_above_hull_meV_per_atom": 6, "band_gap_eV": 2.06, "magnetic_order": "none"}, "run_times": {"this_property": ["HSE06 single point (7 atoms, 4×4×4 k-mesh): 15 s on 16 vCPUs (AMD EPYC).", "r²SCAN+SOC single point with band energies (7 atoms, 32 k-points, with a search for the band edges over many further k-points): 12 s on 16 vCPUs (AMD EPYC).", "HSE06+SOC single point (7 atoms, 4×4×4 k-mesh): 1.8 min on 16 vCPUs (AMD EPYC).", "r²SCAN single point, 2 runs (7 atoms): 11 s (4×4×4 k-mesh) and 11 s (200 k-points) on 4 vCPUs (AMD EPYC).", "r²SCAN single point with band energies, 2 runs (7 atoms, 4×4×4 k-mesh): 8 s (bands at 3 k-points) and 23 s (bands at 62 k-points) on 4 vCPUs (AMD EPYC).", "Together these used 39 vCPU-minutes."]}}